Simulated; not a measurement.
{"formula": "CaNiPtGe2", "space_group": "I-4m2", "property": "plasma frequency and Fermi velocity", "method": {"name": "r²SCAN", "program": "The DFT code and BoltzTraP2 26.3.1", "known_error": "In our tests on 28 metals, its plasma frequencies missed the measured ones by 13% in the median and were mostly too high, most of all in the magnets Fe and FeSn, at 1.7 and 2.6 times the measured."}, "notes": ["BoltzTraP2 interpolated the bands from 210 irreducible k-points. The sums over the Fermi surface are at 300 K, without spin–orbit coupling. The plasma frequency is Drude's, unscreened. All electrons are taken to have one mean free path λ, which isn't calculated. Correlations that make electrons heavier are left out."], "values": {"plasma_frequency_eV": 4.97, "rms_fermi_velocity_1e5_m_per_s": 5.39, "resistivity_times_mean_free_path_1e-16_ohm_m2": 11.2, "lowest_plasma_frequency_eV": 4.93, "highest_plasma_frequency_eV": 5.05, "resistivity_times_mean_free_path_along_best_axis_1e-16_ohm_m2": 10.4, "resistivity_times_mean_free_path_along_worst_axis_1e-16_ohm_m2": 13.2}, "structure": {"cell": {"a": 4.157, "c": 10.217}, "sites": [["Ca", "2a", 0, 0, 0], ["Ni", "2c", 0, 0.5, 0.25], ["Pt", "2d", 0, 0.5, 0.75], ["Ge", "4e", 0, 0, 0.3748]], "relaxed_in": "r²SCAN", "starting_structure": "a calculated one from the Alexandria database"}, "ground_state": {"method": "r²SCAN", "program": "dft", "energy_above_hull_meV_per_atom": 36, "magnetic_order": "none"}, "notes_on_the_results": {"notes": ["The plasma frequency is 4.93 eV in the ab plane and 5.05 along c, with a root mean square of 4.97. On their own k-mesh, these sums have 0.58 states per eV and atom at the Fermi level.", "The resistivity times λ is 10.4 × 10⁻¹⁶ Ω m² in the ab plane and 13.2 along c, with a harmonic mean of 11.2."]}, "run_times": {"this_property": ["r²SCAN single point with band energies, 3 runs (5 atoms, 512 k-points): from 17 s (bands at 89 k-points) to 30 s (bands at 320 k-points) on 4 vCPUs (AMD EPYC), summing to 73 s.", "BoltzTraP2, band interpolation and Boltzmann transport, 2 runs (5 atoms, 4 bands): 6 s (89 irreducible k-points) and 9 s (210 irreducible k-points) on 4 vCPUs (AMD EPYC).", "Together these used 5.9 vCPU-minutes."]}}